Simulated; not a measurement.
{"step": "Rh(C2H4)2(Cp)* + O* → Rh(cyclo[CCHCHCHCH])(C2H4)2* + OH*", "covered_by": "O*, 8 in the cell, or 5.1 a nm²", "abbreviations": {"Cp": "cyclopentadienyl, C5H5"}, "face": "Rh(111)", "about": "Part of a network of reactions for the thermal atomic layer deposition of Rh on itself. The slab was cut from the crystal at rev-vdW-DF2's lattice (a = 3.811 Å), and is 6.6 Å thick, with its lowest 50% of atoms held. In rev-vdW-DF2's tests of this slab with Cl, CO and an adatom, a finer k-mesh than the energies' moved an energy of adsorption by up to 0.01 eV (0.6%), a wider cell (where the site was the same) by 0.04 eV (2.1%), and more held layers by 0.06 eV (3.0%), where the percentages are of those energies' mean size. The clean slab has no moment in rev-vdW-DF2, but r²SCAN+rVV10 has a magnetic state that is 3 meV an atom lower, which isn't used.", "method": "Plane-wave PAW DFT in our DFT code. rev-vdW-DF2 made the structures and vibrations, from starts that learned potentials proposed, and r²SCAN+rVV10, optB88-vdW and RPBE are single points on those structures. optB88-vdW is close kin to rev-vdW-DF2, so their agreement shows little. RPBE has no dispersion, so it binds large fragments too weakly, to the slab and to each other. A star marks what is adsorbed. Energies are electronic, with no zero-point energy unless they say so. PET-MAD ran with D3 dispersion. The slab is Rh100, with its lowest 50 atoms held, in a cell of 1.57 nm² by 27.5 Å, with a dipole correction. Its k-mesh is 2×2 shifted for structures and 3×3 for energies, which are extrapolated from a Gaussian smearing of 0.2 eV. Each energy had a search for lower electronic states. rev-vdW-DF2's also tested for a magnet, and the other methods have spin only where it found one. In a bond or a structure the slab's atoms are marked (s) and the layer's (l), and z is from the slab's highest atom under the layer alone. Atoms count as bonded within 1.22 times the sum of their covalent radii plus 0.1 Å, and hollows of different stacking aren't told apart. Wavenumbers are with the slab held still, so by the reduced mass the stretch of a bond to one of its atoms is too low, by up to about half where that atom is much the lighter. The layer is held still too, so the stretch of a heavy atom's bond to one of its light atoms can be several times too low. The layer's copies are spectators, and whatever the equation names is added to them. Every structure has that same count, which stay whole on the slab but are arranged anew, and its energy is taken against the layer alone, as its own search arranged it, which needn't be the lowest way. What is added can squeeze the spectators into the rest of a small cell, which can cost more than on a wide face at this coverage. Only a metal atom that is added, bare or in a complex, may bond to spectators, and not if one of its ligands is their like. Any other bond to one counts as another species, and so as another step. Whether such a layer would form, or last at a process's temperature, isn't tested here. Each reactant and product is at its lowest found, in a cell of its own with the whole layer. But Rh(C2H4)2(Cp)* was sought by landing the free molecule, so a lower form may lie behind a barrier. A path may pass through such a form, and the values still count from the given one.", "the_layer_alone_in_rev-vdW-DF2": {"copies_by_their_bonds": {"O to 3 Rh": 8}}, "search": "The learned potential PET-MAD began 18 scans and 40 guesses with the bonds half made, tried tops in 64 further arrangements of the spectators, and refined the lowest. DFT tried 3 of its lowest paths, and a lower one may exist. Moves between sites, of the spectators too, are taken to be faster than the step.", "known_errors": ["Against 15 barriers of small molecules on Ru, Rh, Ir and NiAl, derived from measurements (three are those of functionals that match molecular beams, one of them RPBE), the mean absolute error was 0.41 eV (46% of the mean size) in rev-vdW-DF2, 0.50 (55%) in r²SCAN+rVV10, 0.35 (39%) in optB88-vdW and 0.16 (18%) in RPBE. On average rev-vdW-DF2 put the 7 from the gas 0.56 eV (77%) too low, the 5 splittings on the surface 0.29 eV (31%) too low and the 3 recombinations 0.28 eV (22%) too high. In rev-vdW-DF2, 29 differences between them of over 0.2 eV (0.87 on average) were 58% off, and 86% had the right sign. So rev-vdW-DF2 missed our pass mark (0.2 eV and 25%, with differences under 50% off and 85% right in sign). RPBE met it. Trends between faces are barely tested. No measured case had a halogen, a precursor or a large ligand, or was on Mo or a silicide.", "In all 26 whole reactions that were checked against tabulated enthalpies (of metal halides, carbonyls and RuO₄), all four methods put the way from the gaseous precursor to the film too far uphill, by a mean 1.6 to 1.9 eV a molecule (47% to 57% of the mean size). Their spread doesn't show this error, and how it's shared among the steps is unknown.", "That check is of clean faces. Among spectators only two values were checked, water's binding among O on Ru and CO's barrier to burning among O on Rh (with 0.44 of a layer, against the measured 0.5), and the mean absolute error was 0.18 eV (20% of the mean size) in rev-vdW-DF2, 0.33 (37%) in r²SCAN+rVV10, 0.18 (21%) in optB88-vdW and 0.27 (30%) in RPBE. These are too few for a pass.", "A lower arrangement may exist. A fragment that is no step's reactant has seldom had such a start.", "Of 161 random states and tops on covered faces, a search twice as long from another seed found one lower by over 0.1 eV for 29 (18%), by 1.12 eV at most, and only a higher one for 25. It found one for 1 of the 2 that had none.", "In 14 random cases with no spin in the narrower cells, VASP's r²SCAN+rVV10 gave the saddles' heights over their two ends within 0.008 eV of this program's on average (1.0% of their mean size), and 0.04 eV at worst."], "outcome": "The top is a saddle that was converged on DFT's forces, with a negative curvature along its mode. DFT relaxations from its two sides gave the structures before and after it. Those could stop at 0.05 eV/Å, so either may be a shelf and no true minimum.", "top_above_the_reactants_eV": {"covered": {"rev-vdW-DF2": 1.03, "r²SCAN+rVV10": 1.11, "optB88-vdW": 1.05, "RPBE": 1.17, "range": "0.14 eV, 13% of their mean size (0.08 eV without RPBE)"}, "clean": {"rev-vdW-DF2": 1.17, "r²SCAN+rVV10": 1.24, "optB88-vdW": 1.2, "RPBE": 1.25}}, "rise_of_the_top_from_the_clean_face_eV": {"rev-vdW-DF2": 0.45, "r²SCAN+rVV10": 0.59, "optB88-vdW": 0.29, "RPBE": 0.2, "range": "0.39 eV, 102% of their mean size (0.30 eV without RPBE)", "signs": "agree"}, "rates": {"about": "By transition-state theory, at kT/h over the highest in free energy of the top and the two sides, with no tunnelling, diffusion or count of equivalent paths. Where two fragments meet, a constant is per site, and is to be multiplied by both coverages. The adsorbate's atoms vibrate harmonically on a rigid slab, with imaginary modes and those under 50 cm⁻¹ raised to that, which understates the entropy of what is loosely bound. They leave out the layer's own vibrations and the entropy of its arrangements. The products apart have no energy here, so no rise to them is counted.", "°C": [200, 300, 400], "forward": {"rev-vdW-DF2_zero_point_change_to_the_top_eV": -0.15, "rev-vdW-DF2_prefactor_over_the_top_at_300_°C_per_s": "2.5e+12", "log10_rate_constant_per_s": {"rev-vdW-DF2": [3.0, 4.7, 5.9], "r²SCAN+rVV10": [2.1, 3.9, 5.2], "optB88-vdW": [2.8, 4.5, 5.7], "RPBE": [1.4, 3.4, 4.8], "range": [1.6, 1.3, 1.1], "range_without_RPBE": [0.9, 0.8, 0.7]}}}, "in_rev-vdW-DF2": {"apart": {"Rh(C2H4)2(Cp)*": "C to 1 Rh", "O*": "O to 3 Rh"}, "along_the_path": {"before": {"eV_against_the_top_on_the_structures_mesh": -0.58, "parting_C16–H17_Å": 1.1, "forming_H17–O24_Å": 2.17, "bonded": "C to 1 Rh; O to 3 Rh"}, "top": {"eV_against_the_top_on_the_structures_mesh": 0.0, "parting_C16–H17_Å": 1.35, "forming_H17–O24_Å": 1.35, "bonded": "C to 1 Rh; O to 2 Rh"}, "after": {"eV_against_the_top_on_the_structures_mesh": -0.66, "parting_C16–H17_Å": 2.46, "forming_H17–O24_Å": 1.01, "bonded": "C to 1 Rh; O to 2 Rh"}}, "at_the_top": {"bonds_to_the_slab_Å": {"C16–Rh(s)": [2.11], "O24–Rh(s)": [1.96, 2.04]}, "own_bonds_Å": {"Rh1–C2": 2.15, "Rh1–C5": 2.17, "C2–C5": 1.4, "Rh1–C8": 2.15, "Rh1–C11": 2.16, "C8–C11": 1.41, "Rh1–C14": 2.19, "Rh1–C16": 2.25, "C14–C16": 1.47, "C16–H17": 1.35, "Rh1–C18": 2.2, "C16–C18": 1.47, "Rh1–C20": 2.31, "C18–C20": 1.42, "Rh1–C22": 2.29, "C14–C22": 1.43, "C20–C22": 1.42}, "bader_charge_e": -0.26, "bader_charges_e": {"Rh1": 0.54, "C2": -0.09, "C5": -0.09, "C8": -0.09, "C11": -0.09, "C14": -0.11, "C16": -0.29, "C18": -0.1, "C20": -0.06, "C22": -0.05, "O24": -0.8}, "work_function_eV": {"the_layer_alone": 6.08, "with_it": 4.82}, "wavenumbers_cm-1": "1235i 32 37 47 65 72 104 122 147 161 190 201 223 290 332 344 351 373 385 409 460 487 539 558 629 668 690 796 801 803 806 824 842 891 907 912 918 934 939 950 958 966 989 1018 1048 1080 1098 1182 1185 1211 1214 1219 1263 1319 1386 1401 1424 1430 1492 1501 3023 3029 3031 3035 3096 3099 3110 3111 3119 3123 3136 3150", "to_the_nearest_spectators_Å": ["H15–O(l) 2.42", "H19–O(l) 2.64", "O24–O(l) 3.03"], "structure_Å": "Rh1 0.00 0.00 4.17; C2 -0.75 -1.98 4.53; H3 -1.81 -1.95 4.79; H4 -0.52 -2.59 3.65; C5 0.22 -1.70 5.49; H6 1.24 -2.09 5.38; H7 -0.06 -1.45 6.52; C8 -2.00 0.76 4.37; H9 -2.11 1.62 3.71; H10 -2.73 -0.03 4.20; C11 -1.34 0.89 5.61; H12 -1.56 0.20 6.42; H13 -0.94 1.86 5.92; C14 1.75 -0.40 2.92; H15 2.07 -1.42 2.69; C16 0.81 0.39 2.11; H17 -0.37 -0.23 1.95; C18 0.69 1.64 2.87; H19 0.02 2.46 2.60; C20 1.60 1.65 3.96; H21 1.74 2.47 4.66; C22 2.25 0.39 3.99; H23 2.99 0.08 4.73; O24 -1.50 -0.84 1.51; Rh(s) 0.74 0.28 0.00; Rh(s) -2.01 0.21 -0.06; Rh(s) -0.71 -2.08 0.10; O(l) 3.33 -2.90 1.25; O(l) -2.03 3.36 1.22; O(l) -0.71 -3.76 1.24"}}, "notes": ["Some of the clean face's values are from a cell of another width."], "run_times": ["a search for a fragment's layers with the learned potential PET-MAD (133 atoms): 1,316 s on 16 vCPUs (AMD EPYC).", "anneals by molecular dynamics, and relaxations with a learned potential, and not DFT (108 atoms): 112 s on one shared H100.", "relaxations with a learned potential, and not DFT (108 atoms): 1 s on one shared H100.", "rev-vdW-DF2 relaxation of a slab in our DFT code, 4 runs (108 atoms): 73 to 109 s each on 16 vCPUs (AMD EPYC).", "rev-vdW-DF2 single point on a slab in our DFT code, with a search for lower electronic states, 3 runs (108 atoms): 65 to 798 s each on 16 vCPUs (AMD EPYC).", "a search for a fragment's poses with the learned potential PET-MAD (123 atoms): 1,338 s on 16 vCPUs (AMD EPYC).", "a search for a step's saddles with the learned potential PET-MAD, 2 runs (124 to 132 atoms): 2,795 to 3,081 s each on 16 vCPUs (AMD EPYC).", "a search for a fragment's poses among spectators with the learned potential PET-MAD (131 atoms): 349 s on 16 vCPUs (AMD EPYC).", "rev-vdW-DF2 search for a saddle and its ends in our DFT code, with the learned potential PET-MAD choosing the steps (132 atoms): 3,864 s on 16 vCPUs (AMD EPYC).", "r²SCAN+rVV10 single point on a slab in our DFT code, with a search for lower electronic states, 2 runs (108 to 132 atoms): 341 to 746 s each on 16 vCPUs (AMD EPYC).", "optB88-vdW single point on a slab in our DFT code, with a search for lower electronic states, 2 runs (108 to 132 atoms): 108 to 464 s each on 16 vCPUs (AMD EPYC, Intel Xeon).", "RPBE single point on a slab in our DFT code, with a search for lower electronic states, 2 runs (108 to 132 atoms): 83 to 206 s each on 16 vCPUs (AMD EPYC).", "a run of our DFT code that needed more memory (132 atoms): 1,797 s on 16 vCPUs (AMD EPYC).", "rev-vdW-DF2 single point on a slab in our DFT code, with a search for lower electronic states (132 atoms): 1,351 s on 32 vCPUs (AMD EPYC).", "rev-vdW-DF2 force constants of an adsorbate by finite differences in our DFT code, 4 runs (132 atoms): 1,793 to 5,107 s each on 16 vCPUs (AMD EPYC, Intel Xeon)."]}